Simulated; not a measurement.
{"formula": "Au2B2SeS3", "space_group": "C2", "property": "Seebeck coefficient against doping and temperature", "of": {"carriers": "holes"}, "method": {"name": "Boltzmann equation at a constant relaxation time, on HSE06's bands with spin–orbit coupling, as our own script fitted them to its levels and r²SCAN's", "program": "The DFT code and BoltzTraP2 26.3.1", "known_error": "In our only tests with gaps over 1 eV in r²SCAN, on three oxides and TiCoSb, whose gaps reach 2.2 eV, it fell short of all 14 measured coefficients, typically by a third."}, "notes": ["BoltzTraP2 interpolated the bands from 491 k-points that symmetry leaves distinct, and misses further points near the edges by about 2 meV.", "Each mass is that of one parabolic band with as many holes and the same conductivity or Seebeck coefficient.", "The values without an axis are for grains of all orientations side by side. In so low a symmetry the axes are the conductivity's principal ones, which are found anew at each doping and temperature.", "While one sign of carrier conducts, the coefficient depends on how the relaxation time changes with energy, and not on its length. The second set of values has scattering in proportion to the density of states, which in doped crystals missed measurements by more, nearly always falling short, and sometimes had the wrong sign.", "Doping only moves the Fermi level in the static crystal's bands, which is crude at 10²¹ per cm³. Phonon drag and polarons are left out, and whether the crystal can be so doped or so heated isn't calculated.", "The remaining notes are on the crystal's structure and ground state.", "The gap in r²SCAN is typically 20 to 30% too narrow, by our tests.", "With spin–orbit coupling a gap in r²SCAN is usually too narrow, so it needn't be nearer the real one than the gap without."], "caution": "The crystal's structure or ground state is in some doubt; see the notes after the results.", "values": {"net_doping_per_cm3": [1e+18, 1e+19, 1e+20, 1e+21], "seebeck_coefficient_microvolt_per_K": {"300 K": [432, 240, 95, 62], "600 K": [559, 364, 197, 108], "900 K": [661, 464, 281, 146]}, "seebeck_coefficient_with_scattering_by_density_of_states_microvolt_per_K": {"300 K": [370, 182, 38, -10], "600 K": [465, 269, 91, -14], "900 K": [538, 340, 152, 12]}, "seebeck_coefficient_by_axis_microvolt_per_K": {"best conducting": {"300 K": [432, 240, 93, 58], "600 K": [556, 362, 194, 104], "900 K": [658, 461, 278, 144]}, "second": {"300 K": [430, 239, 92, 70], "600 K": [550, 355, 185, 118], "900 K": [648, 451, 268, 156]}, "third": {"300 K": [434, 243, 102, 58], "600 K": [574, 380, 215, 102], "900 K": [680, 484, 300, 138]}}, "conductivity_over_relaxation_time_1e18_per_ohm_m_s": {"300 K": [0.046, 0.45, 4.1, 26], "600 K": [0.038, 0.38, 3.4, 23], "900 K": [0.029, 0.29, 2.7, 19]}, "conductivity_over_relaxation_time_by_axis_1e18_per_ohm_m_s": {"best conducting": {"300 K": [0.056, 0.56, 4.9, 31], "600 K": [0.047, 0.46, 4.1, 27], "900 K": [0.034, 0.34, 3.2, 23]}, "second": {"300 K": [0.048, 0.47, 4.2, 25], "600 K": [0.039, 0.38, 3.4, 22], "900 K": [0.027, 0.27, 2.5, 19]}, "third": {"300 K": [0.034, 0.33, 3.1, 21], "600 K": [0.03, 0.3, 2.8, 19], "900 K": [0.024, 0.24, 2.3, 17]}}, "fermi_level_below_the_valence_band_top_eV": {"300 K": [-0.06, 0.0, 0.11, 0.3], "600 K": [-0.19, -0.07, 0.07, 0.27], "900 K": [-0.37, -0.19, 0.0, 0.22]}, "conductivity_mass_in_electron_masses": {"300 K": [0.61, 0.62, 0.69, 1.1], "600 K": [0.73, 0.74, 0.82, 1.2], "900 K": [0.98, 0.99, 1.1, 1.5]}, "seebeck_mass_in_electron_masses": {"300 K": [0.62, 0.63, 0.73, 2.1], "600 K": [0.83, 0.85, 1.0, 2.0], "900 K": [1.2, 1.2, 1.4, 2.0]}, "highest_power_factor_over_relaxation_time_1e10_W_per_m_K2_s": {"300 K": 9.9, "600 K": 27, "900 K": 41}, "doping_at_that_power_factor_per_cm3": {"300 K": 1e+21, "600 K": 1e+21, "900 K": 1e+21}, "seebeck_coefficient_at_that_power_factor_microvolt_per_K": {"300 K": 62, "600 K": 108, "900 K": 146}, "with_a_coefficient_of_at_least_100_microvolt_per_K": {"highest_power_factor_over_relaxation_time_1e10_W_per_m_K2_s": {"300 K": 3.6}, "doping_at_that_power_factor_per_cm3": {"300 K": 9e+19}, "seebeck_coefficient_at_that_power_factor_microvolt_per_K": {"300 K": 102}}, "gap_of_these_bands_eV": 2.1}, "structure": {"cell": {"a": 10.581, "b": 5.369, "c": 5.576, "beta": 122.32}, "sites": [["Au", "4c", 0.1214, 0, 0.8038], ["B", "4c", 0.1324, 0.5211, 0.3888], ["Se", "2a", 0, 0.7155, 0], ["S", "2b", 0, 0.3689, 0.5], ["S", "4c", 0.2295, 0.2528, 0.3184]], "relaxed_in": "r²SCAN", "starting_structure": "a guess, made by putting other elements into a known structure and scaling its cell"}, "ground_state": {"method": "r²SCAN", "program": "dft", "energy_above_hull_meV_per_atom": 252, "magnetic_order": "none"}, "notes_on_the_results": {"notes": ["The bands are r²SCAN's, corrected by a fit to HSE06's own levels at 61 k-points. Near the edges the fit misses a point that is left out of it by about 5 meV, on average.", "The bands have a gap of 2.10 eV, against a gap of 1.55 eV in r²SCAN with spin–orbit coupling.", "Within 0.3 eV of their top, the valence bands have maxima at a point near k = (0.74, 0, −0.33) (2 valleys, in one spin–orbit branch), at a point near k = (0.81, 0, −0.37) (2 valleys, in one spin–orbit branch, 0.19 eV lower), at a point near k = (0.99, 0.27, 0) (2 valleys, in one spin–orbit branch, 0.24 eV lower) and at a point near k = (1, 0.31, 0) (2 valleys, in one spin–orbit branch, 0.28 eV lower). Here k is in the reciprocal axes of the conventional cell. Valleys with a barrier of under 15 meV between them count as one. Where the coupling parts the spins, a valley that is named for a point may lie beside it.", "The highest power factor is sought among the dopings of 10¹⁷ to 10²¹ per cm³ that give the coefficient the carriers' own sign, and leave the Fermi level within 0.5 eV of the gap. At 300, 600 and 900 K it is still rising at one of those limits. At 300 K its coefficient is under 100 μV/K in size, so the carriers' own conduction of heat would leave a poor thermoelectric.", "The remaining notes are on the crystal's structure and ground state.", "The crystal's relaxation moved far from the starting structure.", "Started from a learned potential's guess instead, DFT relaxes the crystal into another form, with space group C2 and 16.65 Å³ per atom, which is 5 meV per atom lower, and which the energy above the hull doesn't count."]}, "run_times": {"this_property": ["r²SCAN+SOC single point with band energies, 7 runs (8 atoms, 72 k-points): from 9 s (bands at 13 k-points) to 30 s (bands at 127 k-points) on 16 vCPUs (Intel Xeon), summing to 2.3 min.", "r²SCAN+SOC single point with band energies (8 atoms, 72 k-points, bands at 5 k-points): 22 s on 4 vCPUs (Intel Xeon).", "Gaussian-process model of a hybrid's correction to the bands, 3 runs: 2 to 4 s each on 4 vCPUs (Intel Xeon), summing to 9 s.", "HSE06+SOC single point with band energies, 2 runs (8 atoms, 32 k-points, light settings): 47 s (bands at 20 k-points) and 2.6 min (bands at 28 k-points) on 16 vCPUs.", "BoltzTraP2, band interpolation and Boltzmann transport (8 atoms, 12 bands, 491 irreducible k-points): 43 s on 4 vCPUs (Intel Xeon).", "BoltzTraP2, band interpolation and search for valleys (8 atoms, 12 bands, 491 irreducible k-points): 34 s on 4 vCPUs (Intel Xeon).", "Together these used 98 vCPU-minutes."]}}